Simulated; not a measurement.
{"formula": "SrLaAuTe2Se", "space_group": "Cmcm", "property": "dielectric response", "method": {"name": "r²SCAN perturbation theory for the field, and r²SCAN+rVV10 finite displacements for the vibrations, at 0 K", "program": "dft", "known_error": "In our tests against measurements, in r²SCAN, electronic permittivities over 5, in transition metals' compounds, were typically 16% too high (12 crystals), and static ones under 20 in those compounds were 13% off (10, mostly measured at room temperature)."}, "notes": ["In our tests on crystals that have gaps under 1.5 eV and no Pb or Bi, the electronic permittivity was up to 40% off.", "The indices and the reflectance, at normal incidence, hold well below the gap and above the vibrations, and the polarisability is by Clausius and Mossotti's relation. A single permittivity is a mean over directions, and the single index and the reflectance follow from the mean electronic permittivity. The principal indices are listed lowest first, and the birefringence is their spread.", "Tensors have x along a and y in the plane of a and b, and a Born tensor is that of the atom at its site's listed position, with a row for each direction of the field.", "The listed frequencies are harmonic, at Γ and transverse, with each degenerate set given once. Stability away from Γ wasn't calculated.", "The values leave out spin–orbit coupling.", "The remaining notes are on the crystal's structure and ground state.", "Without spin–orbit coupling, a narrow gap in r²SCAN+rVV10 of a compound of Sb, Te, Hg or Tl can be too wide as well as too narrow.", "With spin–orbit coupling a gap in r²SCAN+rVV10 is usually too narrow, so it needn't be nearer the real one than the gap without."], "caution": "Some of these results are doubtful; see the notes after them.", "values": {"static_permittivity": 19.5, "electronic_permittivity": 8.58, "ionic_permittivity": 10.9, "refractive_index": 2.93, "principal_refractive_indices": [2.919, 2.92, 2.948], "birefringence": 0.029, "reflectance_below_the_gap": 0.241, "electronic_polarisability_Å3_per_formula_unit": 30.7, "static_permittivity_tensor": [[25.0, 0, 0], [0, 15.7, 0], [0, 0, 17.8]], "electronic_permittivity_tensor": [[8.69, 0, 0], [0, 8.52, 0], [0, 0, 8.53]], "born_charges_e": [{"site": "Sr", "mean": 2.95, "tensor": [[2.66, 0, 0], [0, 3.41, 0], [0, 0, 2.79]]}, {"site": "La", "mean": 3.78, "tensor": [[4.22, 0, 0], [0, 2.75, 1.0], [0, 0.43, 4.37]]}, {"site": "Au", "mean": 0.8, "tensor": [[1.07, 0, 0], [0, 0.87, 0], [0, 0, 0.47]]}, {"site": "Te", "mean": -2.33, "tensor": [[-2.51, 0, 0], [0, -2.29, 0.3], [0, 0.42, -2.2]]}, {"site": "Se", "mean": -2.87, "tensor": [[-2.93, 0, 0], [0, -2.45, 0], [0, 0, -3.23]]}], "infrared_active_frequencies_cm-1": [13, 43, 51, 56, 88, 89, 95, 107, 108, 112, 126, 135, 141, 146, 149, 151], "permittivity_that_each_adds": [2.95, 0.18, 0.0, 0.15, 0.4, 0.01, 0.53, 0.87, 1.69, 0.51, 1.98, 0.26, 0.32, 0.51, 0.56, 0.01], "other_optical_frequencies_cm-1": [18, 44, 46, 48, 66, 69, 79, 89, 102, 109, 110, 117, 124, 130, 134, 149, 155], "highest_polar_longitudinal_frequency_cm-1": 176}, "structure": {"cell": {"a": 4.422, "b": 14.616, "c": 11.108}, "sites": [["Sr", "4c", 0, 0.2649, 0.25], ["La", "4a", 0, 0, 0], ["Au", "4c", 0, 0.5269, 0.25], ["Te", "8f", 0, 0.3476, 0.5652], ["Se", "4c", 0, 0.9178, 0.25]], "relaxed_in": "r²SCAN+rVV10", "starting_structure": "a calculated one from the Open Quantum Materials Database"}, "ground_state": {"method": "r²SCAN+rVV10", "program": "dft", "energy_above_hull_meV_per_atom": 73, "magnetic_order": "none"}, "notes_on_the_results": {"notes": ["The least direct gap is only 1.17 eV in r²SCAN+rVV10, whose gaps are usually too narrow, so the electronic permittivity and the figures that grow with it may be too large. In our tests r²SCAN's ε∞ was 7% above measurement in GaAs, but 29% in Cu₂O, whose band edge has d states.", "Of the 10.9 that the ions add to the mean permittivity, 2.95 comes from the vibration at 13 cm⁻¹ (kinetic energy 71% Au and 19% Te), 1.98 from that at 126 cm⁻¹ (57% Se, 26% Sr and 12% La) and 1.69 from that at 108 cm⁻¹ (60% Te, 19% La and 13% Au). The polar vibrations' mean frequency, weighted by what each adds and taken over inverse squares, is 25 cm⁻¹.", "The lowest optical vibration's kinetic energy is 71% Au and 19% Te, and the highest one's 88% Se.", "The lowest frequency is too near zero to tell whether the crystal would distort, since for such a vibration a real one under 20 cm⁻¹ can't be told from an imaginary one.", "The structure's symmetry forbids piezoelectricity."]}, "run_times": {"this_property": ["r²SCAN+rVV10 finite-difference Γ-point phonons with their ground state, 2 runs (12 atoms): 2.9 min (80 k-points) and 7.7 min (288 k-points) on 16 vCPUs (Intel Xeon).", "r²SCAN DFPT permittivity and Born charges with their ground state (12 atoms, 80 k-points, 240-point k-mesh for the density and further k-points of its own for the field's response): 2.8 min on 16 vCPUs (Intel Xeon).", "Together these used 3.6 vCPU-hours."]}}